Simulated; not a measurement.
{"formula": "Ni6AuZnN2", "space_group": "Fm-3m", "property": "Bader charges", "method": {"name": "r²SCAN, with Bader's analysis of the density", "program": "our DFT code", "known_error": "In our tests on over 100 crystals, our DFT code's and VASP's mean charges of an element differed by 0.01 e in the median, and by about 0.3 e at most, in perchlorates, where our DFT code's match a calculation with all the electrons."}, "notes": ["A Bader charge is not an oxidation state: in a salt it's usually smaller, and in an alloy it also counts how the atoms share the space.", "Our own script averages the atoms' charges, and gives any maximum of the density on a bond between two like atoms of a non-metal or metalloid to those atoms.", "Electrons between the atoms, as in an electride, count as an atom's unless the density has a maximum there.", "The values leave out spin–orbit coupling."], "caution": "The crystal's structure or ground state is in some doubt; see the notes after the results.", "structure": {"cell": {"a": 7.528}, "sites": [["Ni", "24d", 0, 0.25, 0.25], ["Au", "4a", 0, 0, 0], ["Zn", "4b", 0.5, 0.5, 0.5], ["N", "8c", 0.25, 0.25, 0.25]], "relaxed_in": "r²SCAN", "starting_structure": "a calculated one, made by putting other elements into a structure from the Materials Project or the Crystallography Open Database and relaxing it with the learned potential PET-OMat"}, "values": {"mean_charges_e": {"Ni": 0.45, "Au": -0.55, "Zn": 0.29, "N": -1.22}, "mean_basin_volumes_Å3": {"Ni": 10.1, "Au": 18.1, "Zn": 12.7, "N": 7.7}}, "ground_state": {"method": "r²SCAN", "program": "our DFT code", "energy_above_hull_meV_per_atom": 4, "magnetic_order": "ferromagnetic", "kind_of_order_is_decided_in_this_method": false}, "notes_on_the_results": {"notes": ["The remaining notes are on the crystal's structure and ground state.", "The magnetic order is undecided, since the lowest states are too close to rank with confidence. DFT often gives a metal weak moments that the real one lacks, so this one's may not be real."]}, "run_times": {"this_property": ["Our DFT code, r²SCAN single point with Bader charges (10 atoms, 1,024 k-points, spin-polarised): 72 s on 4 vCPUs (AMD EPYC)."]}}